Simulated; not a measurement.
{"formula": "Tl3PO4", "space_group": "P6_3", "property": "large polarons", "method": {"name": "r²SCAN, by Fröhlich's model and Feynman's solution of it, from the band masses, the Born charges and the vibrations at Γ", "program": "dft", "known_error": "In our tests on six simple semiconductors and halides, the electrons' coupling lay within 20% of the value that follows from measurements in five (listed by Devreese, arXiv:cond-mat/0004497) and was half of it in CuCl (whose measured phonon we took from memory), and holes, edges of d or f bands and compounds of Pb, Bi or Po weren't tested."}, "notes": ["Spin–orbit coupling is left out. Where an edge is made of the levels of Tl, other than s levels, it can change that carrier's mass severalfold, and the other values change with the mass.", "Masses are in electron masses, at the polar phonons' energy from each band edge, and α is the Fröhlich coupling. The model leaves out short-range forces, which can trap a carrier whatever its α.", "Here k is in the reciprocal vectors of the cell that is given.", "The remaining notes are on the crystal's structure and ground state.", "The gap in r²SCAN is typically 20 to 30% too narrow, by our tests.", "With spin–orbit coupling a gap in r²SCAN is usually too narrow, so it needn't be nearer the real one than the gap without."], "caution": "Some of these results are doubtful; see the notes after them.", "structure": {"cell": {"a": 8.527, "c": 5.088}, "sites": [["Tl", "6c", 0.0904, 0.3594, 0], ["P", "2b", "1/3", "2/3", 0.4871], ["O", "2b", "1/3", "2/3", 0.1794], ["O", "6c", 0.1383, 0.5374, 0.5829]], "relaxed_in": "r²SCAN", "starting_structure": "a calculated one from the Materials Project"}, "values": {"electron_frohlich_coupling": null, "electron_polaron_binding_meV": null, "electron_polaron_mass_m_e": null, "hole_frohlich_coupling": 4.19, "hole_polaron_binding_meV": 131, "hole_polaron_mass_m_e": 4.5, "mean_longitudinal_polar_phonon_meV": 29}, "ground_state": {"method": "r²SCAN", "program": "dft", "energy_above_hull_meV_per_atom": 0, "magnetic_order": "none"}, "notes_on_the_results": {"notes": ["ε∞ is 4.26 and ε₀ is 12.9, and 1/ε∞ − 1/ε₀, as a mean over directions, is 0.155. The longitudinal polar modes that screen most lie between 11 and 125 meV. One mean stands for them only roughly.", "Electrons, at Γ: the conductivity mass is 0.42, and α uses ⟨√m⟩² = 0.42. Summed over the polar modes, α is 2.41, and with a mean phonon of 29 meV the length √(ħ/2mω) is 17.6 Å. The polaron is bound by 71.9 meV, and its mass is 0.68. None of these numbers for the electrons counts as a value, since in r²SCAN another valley at a point near k = (0.5, 0, 0.38), or a flat stretch of the band, lies within 0.05 eV of their edge, and the model leaves that out.", "Holes, at a point near k = (0.28, 0.1, 0): the conductivity mass is 1.2, and α uses ⟨√m⟩² = 1.3. Summed over the polar modes, α is 4.19, and with a mean phonon of 29 meV the length √(ħ/2mω) is 9.8 Å. The polaron is bound by 131 meV, and its mass is 4.5. With the band's anisotropy, the coupling is taken to add to the polaron's mass as α = 4.99 would in a round band. By direction and band, the masses run from about 0.79 to 4.7 or more, so one mass stands for them only roughly."]}, "run_times": {"this_property": ["r²SCAN DFPT Γ-point phonons, permittivity and Born charges with their ground state (16 atoms, 45 k-points, further k-points of its own for the field's response): 36 s on 16 vCPUs (AMD EPYC).", "r²SCAN single point with band energies, 2 runs (16 atoms, 45 k-points): 13 s (bands at 49 k-points) and 19 s (bands at 197 k-points) on 16 vCPUs (AMD EPYC).", "r²SCAN single point with band energies, 2 runs (16 atoms, 45 k-points): 11 s (bands at 1 k-point) and 21 s (bands at 21 k-points) on 4 vCPUs (AMD EPYC).", "Together these used 20 vCPU-minutes."]}}